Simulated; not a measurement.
{"formula": "ZnCN2", "space_group": "I-42d", "property": "second-order optical susceptibility", "method": {"name": "r²SCAN perturbation theory to third order, for the electrons at low frequency with the ions held", "program": "The DFT code, with our own scripts for the figures over directions", "known_error": "In our tests on 17 crystals with gaps over 1.5 eV in r²SCAN, a main entry was typically 15% from the one measured with infrared light and at worst 3 times it, in NaNO₂, and small entries were far rougher."}, "notes": ["The response has local fields but no excitons, and keeps r²SCAN's own gap, which is about 3.9 eV on its k-mesh, though a mesh can miss the band edges.", "d is half of χ⁽²⁾, in Voigt's notation with x, y and z along a, b and c. Symmetry, and Kleinman's at low frequency, gives the entries that aren't listed, and all change sign in the inverted crystal.", "A powder's d is Kurtz and Perry's root mean square over orientations, which ignores phase matching. The largest d is a size, without its sign.", "Miller's ratio is the powder's d over the cube of the mean linear susceptibility.", "The remaining notes are on the crystal's structure and ground state.", "The gap in r²SCAN is typically 20 to 30% too narrow, by our tests."], "caution": "The crystal's structure or ground state is in some doubt; see the notes after the results.", "values": {"powder_d_pm_per_V": 0.21, "largest_d_with_pump_and_harmonic_polarised_alike_pm_per_V": 0.29, "light_polarised_for_that_d": "at θ = 55° from z and φ = 45° from x", "d_pm_per_V": {"d14": -0.25}, "refractive_indices_for_light_polarised": {"across c": 1.702, "along c": 2.148}, "miller_ratio_pm_per_V": 0.014}, "structure": {"cell": {"a": 8.785, "c": 5.412}, "sites": [["Zn", "8d", 0.0464, 0.25, 0.125], ["C", "8d", 0.5686, 0.25, 0.125], ["N", "16e", 0.0724, 0.6913, 0.4201]], "relaxed_in": "r²SCAN", "starting_structure": "a measured one from the Crystallography Open Database"}, "ground_state": {"method": "r²SCAN", "program": "dft", "energy_above_hull_meV_per_atom": 0, "magnetic_order": "none"}, "notes_on_the_results": {"notes": ["The remaining notes are on the crystal's structure and ground state.", "Learned potentials relaxed some other structures of this formula and put them higher, and DFT didn't calculate them, so one may still be lower."]}, "run_times": {"this_property": ["r²SCAN DFPT Raman tensors and χ⁽²⁾ with their ground state (16 atoms, 3×3×3 k-mesh, 6×6×6 k-mesh for the field's response in a reduced basis): 5.7 min on 16 vCPUs (AMD EPYC)."]}}